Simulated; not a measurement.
{"formula": "Ni2Pd5Au2", "space_group": "P-1", "property": "relaxed structure and formation energy", "method": {"name": "r²SCAN", "program": "dft", "known_error": "On magnetic metals in our tests, it missed measured formation enthalpies by 0.08 eV per atom and volumes by 2% on average. Its competing phases and elements may have used any of our builds. Put on one zero, their energies agreed within 0.13 meV per atom in nine of ten, but about one magnetic run in fifty ended in another state."}, "notes": ["A learned potential took the relaxation's first steps, and DFT finished it. No distortion of lower symmetry was looked for, except any that an order of spins or orbitals brings, so the crystal may be unstable against one.", "The values with spin–orbit coupling rest on a further run, with no atom moved and the spins started along c. All the others leave it out.", "The hull is built from a list of measured and predicted phases of these elements, in the same method. Most of those were relaxed by a learned potential and then loosely by DFT, which in a few left the potential's cell as it was.", "In our tests the cohesive energies of 22 transition metals missed by 0.4 eV per atom on average, and a compound carries its elements' errors in proportion.", "The states at the Fermi level are averaged over about 0.1 eV.", "A label such as Pd1 counts that element's sites, in the structure's order.", "The formation energy is relative to ferromagnetic fcc Ni, fcc Pd (ferromagnetic in r²SCAN, unlike the real metal; the moments lower that metal by about 10 meV per Pd atom) and fcc Au.", "Our list of phases has no other structure of this formula, so none was compared.", "r²SCAN can give a metal moments that are too large, or that the real one lacks, and can choose the wrong order."], "values": {"formation_energy_eV_per_atom": -0.009, "energy_above_hull_meV_per_atom": 51, "cohesive_energy_eV_per_atom": 4.08, "band_gap_eV": 0.0, "states_at_fermi_level_per_eV_per_atom": 0.65, "unenhanced_sommerfeld_coefficient_mJ_per_K2_per_mol_of_atoms": 1.53, "density_g_per_cm3": 13.04, "volume_Å3_per_atom": 14.77, "magnetic_order": "ferromagnetic", "kind_of_order_is_decided_in_this_method": true, "net_moment_μB_per_formula_unit": 3.05, "formation_energy_with_spin_orbit_eV_per_atom": -0.014, "band_gap_with_spin_orbit_eV": 0.0, "states_at_fermi_level_with_spin_orbit_per_eV_per_atom": 0.67, "dimensions_of_bonding": 3, "is_polar": false, "nearest_neighbours_Å": {"Ni–Pd": 2.59, "Ni–Au": 2.71}, "neighbours": {"Ni": "8 Pd at 2.59 to 2.90 Å, 2 Ni at 2.67 and 2.96 Å and 2 Au at 2.71 and 2.73 Å [cuboctahedron]", "Pd1": "2 Ni at 2.71 Å, 6 Pd (2 at 2.76, 2 at 2.78 and 2 at 2.80 Å) and 4 Au (2 at 2.78 and 2 at 2.81 Å) [cuboctahedron]", "Pd2": "4 Ni at 2.62 to 2.90 Å, 5 Pd at 2.66 to 2.84 Å and 3 Au (1 at 2.72, 1 at 2.81 and 1 at 2.90 Å) [cuboctahedron]", "Pd3": "3 Ni (1 at 2.59, 1 at 2.63 and 1 at 2.86 Å), 6 Pd at 2.66 to 2.84 Å and 3 Au (2 at 2.76 and 1 at 2.86 Å) [cuboctahedron]", "Au": "2 Ni at 2.71 and 2.73 Å, 8 Pd at 2.72 to 2.90 Å and 2 Au at 2.82 and 2.87 Å [cuboctahedron]"}, "lowest_mixture_of_other_formulas": [{"formula": "PdAu", "space_group": "I4_1/amd", "share_of_atoms": 0.444, "formation_energy_eV_per_atom": -0.111, "structure_is_from": "our own calculations"}, {"formula": "NiPd3", "space_group": "P4/mmm", "share_of_atoms": 0.444, "formation_energy_eV_per_atom": -0.023, "structure_is_by_analogy": true}, {"formula": "Ni", "share_of_atoms": 0.111}], "energy_above_that_mixture_meV_per_atom": 51}, "structure": {"cell": {"a": 4.799, "b": 4.793, "c": 6.03, "alpha": 84.41, "beta": 76.86, "gamma": 80.33}, "sites": [["Ni", "2i", 0.1205, 0.2041, 0.5599], ["Pd", "1a", 0, 0, 0], ["Pd", "2i", 0.3071, 0.6642, 0.6529], ["Pd", "2i", 0.4531, 0.899, 0.2326], ["Au", "2i", 0.2254, 0.4501, 0.1267]], "relaxed_in": "r²SCAN", "before_relaxation": {"source": "a calculated one from the Alexandria database", "space_group": "P-1", "cell": {"a": 4.836, "b": 4.844, "c": 6.091, "alpha": 84.28, "beta": 76.48, "gamma": 80.42}, "sites": [["Ni", "2i", 0.1113, 0.2039, 0.5582], ["Pd", "1a", 0, 0, 0], ["Pd", "2i", 0.3149, 0.6637, 0.655], ["Pd", "2i", 0.4515, 0.8982, 0.2328], ["Au", "2i", 0.2228, 0.4501, 0.128]]}}, "run_times": {"relaxation_and_ground_state": ["The learned potential PET-OMat, first guess at the structure, which DFT may not use (9 atoms): 10 s on 4 vCPUs (AMD EPYC).", "r²SCAN single point (9 atoms, 72 k-points, spin-polarised): 33 s on 4 vCPUs (AMD EPYC).", "r²SCAN single point, 27 runs: from 12 s (9 atoms, 320 k-points, light settings) to 7.9 min (36 atoms, 192 k-points, spin-polarised) on 16 vCPUs, summing to 31 min.", "r²SCAN relaxation, 4 runs (spin-polarised): from 57 s (9 atoms, 300 k-points, 6 steps) to 6.4 min (36 atoms, 192 k-points, 4 steps) on 16 vCPUs, summing to 11 min.", "r²SCAN single point with band energies, 2 runs (9 atoms, 768 k-points, bands at 437 k-points, spin-polarised): 80 to 82 s each on 16 vCPUs (AMD EPYC).", "r²SCAN single point with density of states (9 atoms, 144 k-points, 1,152-point k-mesh for the density of states, spin-polarised): 18 s on 16 vCPUs (AMD EPYC).", "r²SCAN+SOC single point with density of states (9 atoms, 144 k-points, 1,152-point k-mesh for the density of states): 81 s on 16 vCPUs (AMD EPYC).", "Together these used 12 vCPU-hours."]}}